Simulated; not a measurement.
{"formula": "AgGaSe2", "space_group": "I-42d", "property": "point defect", "of": {"defect": "Ag vacancy"}, "method": {"name": "r²SCAN supercell at one k-point, searched from several starting structures in PBEsol, corrected for its size, and set against HSE06's band edges", "program": "VASP 6.6.1, with our DFT code for the band edges and the permittivity, and pydefect 0.10.1 for the correction", "known_error": "This sort of defect wasn't checked systematically, but donors' levels deeper than 0.1 eV were 0.4 eV from measured ones on average, and anion vacancies' 0.6 eV; formation energies were 0.5 eV off for Schottky and Frenkel pairs, nearly all in halides, and a like calculation of neutral oxygen vacancies was 0.8 eV off."}, "notes": ["Charges from +1 to −1 were calculated, in a supercell of 48 atoms whose images lie 11.0 Å apart. There, at one mean-value k-point, away from Γ, VASP relaxed eight defect structures with PBEsol, and then, with r²SCAN, the best at each charge that the defect held. A relaxation stops, often at its first step in the second functional, once it is predicted to gain under 4 meV more in the first or 8 meV in the second, and that gain is counted. One that runs out of steps may have up to 50 meV left. The size correction (after Kumagai and Oba) uses a static permittivity of 10.6.", "Only the nearest neighbours are listed, so longer bonds may be left out.", "The remaining notes are on the crystal's structure and ground state.", "r²SCAN puts Cu's and Ag's filled d levels too high, so such a compound's gap is typically 0.6 to 1.1 eV too narrow, and can close."], "values": {"host_band_gap_eV": 1.4, "stable_charges": [0, -1], "transition_levels": [{"charges": "0/-1", "above_valence_band_eV": 0.05, "below_conduction_band_eV": 1.35, "kind": "shallow acceptor"}], "formation_energy_with_fermi_level_at_valence_band_top_eV": {"+1": 1.22, "0": 0.67, "-1": 0.72}, "formation_energy_with_fermi_level_in_mid_gap_eV": 0.02, "growth_for_these_energies": {"favours_the_defect": "most", "chemical_potentials_from_elements_at_0_K_eV": {"Ag": -0.41}, "in_equilibrium_with": ["elemental Se", "solid Ga₂Se₃ from the Materials Project"]}, "opposite_growth": {"chemical_potentials_from_elements_at_0_K_eV": {"Ag": 0.0}, "in_equilibrium_with": ["elemental Ag"], "adds_to_formation_energy_eV": 0.41}}, "structure": {"cell": {"a": 6.016, "c": 10.995}, "sites": [["Ag", "4a", 0, 0, 0], ["Ga", "4b", 0, 0, 0.5], ["Se", "8d", 0.2823, 0.25, 0.125]], "relaxed_in": "r²SCAN", "starting_structure": "a measured one from the Crystallography Open Database"}, "ground_state": {"method": "r²SCAN", "program": "our DFT code", "energy_above_hull_meV_per_atom": 0, "magnetic_order": "none"}, "notes_on_the_results": {"notes": ["Aligned by the mean electrostatic potential, HSE06's valence-band top lies 0.36 eV below r²SCAN's, and its conduction-band bottom 0.23 eV above r²SCAN's, whose gap is 0.81 eV with the supercell's settings. Unless it is said below, a deep level stays put while those edges move, so its depth changes by that edge's shift.", "The level (0/−1) is shallow: no deeper state of its hole was found by a search that began in PBEsol, and a hydrogen-like model with a calculated band mass of 0.4 free-electron masses binds it by roughly 0.049 eV. No positive state was found to be stable in the gap (though the crossing (+1/−1) lies only 0.25 eV inside the valence band).", "At a charge of −1, its 4 nearest Se (at first 2.65 Å away) move about 0.15 Å inwards.", "At a charge of +1 it or the atoms near it can rearrange, but the best such structure that was found misses being stable by 0.55 eV where it comes nearest: one Se atom nearby moves 1.1 Å towards the site, and then has 1 Se at 2.43 Å, 1 Ga at 2.50 Å and 1 Ag at 2.61 Å, while one other Se atom moves 0.7 Å.", "With the Fermi level less than 0.68 eV below the conduction-band bottom its energy is below zero, so it would form until it had pushed the Fermi level back."]}, "run_times": {"this_property": ["Our DFT code, r²SCAN single point (8 atoms, 75 k-points): 5 s on 4 vCPUs (Intel Xeon 6975P-C).", "Our DFT code, HSE06 single point with band energies (8 atoms, 75 k-points, bands at 2 k-points): 47 s on 16 vCPUs (AMD EPYC).", "Our DFT code, r²SCAN single point with band energies (8 atoms, 5×5×5 k-mesh, bands at 4 k-points): 12 s on 4 vCPUs (AMD EPYC).", "Our DFT code, r²SCAN DFPT Γ-point phonons, permittivity and Born charges with their ground state (8 atoms, 5×5×5 k-mesh, 5×5×5 k-mesh for the density and further k-points of its own for the field's response): 45 s on 16 vCPUs (AMD EPYC).", "pydefect, finite-size charge corrections, 8 runs: 2 to 3 s each on 4 vCPUs (AMD EPYC), summing to 17 s.", "Its runs, timed or not, include those on the perfect crystal, and any on an element, but not those behind its hull of competing phases."]}}